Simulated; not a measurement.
{"formula": "Ag2Mn2Fe(PO4)3", "space_group": "C2", "property": "band gap", "method": {"name": "HSE06, without phonons or spin–orbit coupling", "program": "dft", "known_error": "In our tests on 44 magnetic insulators of 3d metals, HSE06 missed the measured gap, mostly an edge of absorption, by 0.7 eV on average, and was usually too wide."}, "notes": ["The least direct gap is taken within one spin.", "HSE06's band edges were sought on its k-mesh, at points where the ground state's bands lie at or near their edges, and where its own levels pointed to a narrower gap. So a place that symmetry doesn't fix is usually taken from those bands, and is only rough.", "Coordinates of k are in the reciprocal axes of the conventional cell.", "The remaining notes are on the crystal's structure and ground state.", "r²SCAN+U can choose the wrong magnetic order, or give one to a crystal that really has none."], "structure": {"cell": {"a": 12.152, "b": 12.735, "c": 6.523, "beta": 114.39}, "sites": [["Ag", "2a", 0, 0, 0], ["Ag", "2b", 0, 0.0187, 0.5], ["Ag", "4c", -0.0011, 0.5054, 0.7532], ["Mn", "2a", 0, 0.2718, 0], ["Mn", "2b", 0, 0.7355, 0.5], ["Mn", "4c", 0.2196, 0.1583, 0.888], ["Fe", "4c", 0.2226, 0.846, 0.3822], ["P", "2a", 0, 0.7224, 0], ["P", "2b", 0, 0.2928, 0.5], ["P", "4c", 0.2348, 0.8924, 0.8736], ["P", "4c", 0.237, 0.1133, 0.3803], ["O", "4c", 0.0395, 0.225, 0.713], ["O", "4c", 0.0494, 0.7937, 0.215], ["O", "4c", 0.0957, 0.6512, 0.9798], ["O", "4c", 0.1028, 0.3668, 0.5055], ["O", "4c", 0.1303, 0.6082, 0.581], ["O", "4c", 0.1313, 0.4021, 0.078], ["O", "4c", 0.1555, 0.1597, 0.1476], ["O", "4c", 0.1699, 0.832, 0.646], ["O", "4c", 0.1686, -0.0016, 0.8463], ["O", "4c", 0.187, 0.0005, 0.3851], ["O", "4c", 0.222, 0.8316, 0.0673], ["O", "4c", 0.2256, 0.1835, 0.5641]], "relaxed_in": "r²SCAN+U (U = 1.7 eV on Mn and 2.5 eV on Fe)", "starting_structure": "a calculated one from the Materials Project"}, "values": {"band_gap_eV": 1.87, "gap_type": "indirect, but nearly direct", "valence_top_at": "near k = (0.44, 0.03, −0.58)", "conduction_bottom_at": "zone-boundary point k = (1, 0, −0.5)", "least_direct_gap_eV": 1.89, "least_direct_gap_at": "near k = (0.65, 0, −0.51)", "sizes_of_the_largest_moments_within_atomic_spheres_μB": {"Mn": 4.33, "Fe": 4.05}}, "ground_state": {"method": "r²SCAN+U", "program": "dft", "energy_above_hull_meV_per_atom": 0, "band_gap_eV": 0.96, "magnetic_order": "ferrimagnetic"}, "notes_on_the_results": {"notes": ["Both edges belong to the majority spin."]}, "run_times": {"this_property": ["HSE06 single point with band energies (40 atoms, 18 k-points, bands at 6 k-points, spin-polarised): 2.1 min on 32 vCPUs (Intel Xeon)."]}}